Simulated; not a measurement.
{"formula": "PbB4O7", "space_group": "Pmn2_1", "property": "relaxed structure and ground state", "method": {"name": "vdW-DF2", "program": "VASP 6.6.1", "in_general": "The crystal is relaxed with density functional theory in VASP, a plane-wave PAW code, using vdW-DF2, a nonlocal van der Waals functional, with spin. DFT starts from a learned potential's guess (PET-MAD or PET-OMat) where that lies near the starting structure, and from the starting structure too where the guess goes far. A few collinear magnetic orders are tried wherever a moment survives, and the relaxation keeps the starting symmetry unless such an order lowers it. All this is at 0 K, for perfectly ordered crystals, without zero-point energy, spin–orbit coupling or a Hubbard U. VASP gives the energies, forces and stresses, and our own optimiser moves the atoms and the cell, with the stress corrected for the finite cutoff.", "caveats": ["Spin–orbit coupling, which is left out, may narrow this gap. In our tests on 186 insulators with lead, pooled over methods from PBE and r²SCAN to hybrids and G₀W₀, it took 0.3 eV off the gap in the median, and up to 1.4."]}, "structure": {"cell": {"a": 11.066, "b": 4.551, "c": 4.346}, "sites": [["Pb", "2a", 0, 0.1972, 0], ["B", "4b", 0.1221, 0.6731, 0.4953], ["B", "4b", 0.2485, 0.822, 0.9637], ["O", "2a", 0, 0.759, 0.3904], ["O", "4b", 0.1377, 0.7318, 0.8232], ["O", "4b", 0.1456, 0.3622, 0.4237], ["O", "4b", 0.2183, 0.8739, 0.3188]], "relaxed_in": "vdW-DF2", "starting_structure": "a measured one from the Crystallography Open Database", "before_relaxation": {"space_group": "Pmn2_1", "cell": {"a": 10.86, "b": 4.463, "c": 4.251}, "sites": [["Pb", "2a", 0, 0.1984, 0], ["B", "4b", 0.1224, 0.675, 0.4932], ["B", "4b", 0.2479, 0.82, 0.9652], ["O", "2a", 0, 0.765, 0.3842], ["O", "4b", 0.1361, 0.73, 0.8252], ["O", "4b", 0.1448, 0.362, 0.4182], ["O", "4b", 0.2195, 0.872, 0.3182]]}}, "values": {"volume_Å3_per_atom": 9.12, "density_g_per_cm3": 5.5, "formation_energy_eV_per_atom": -2.396, "band_gap_eV": 4.19, "least_direct_gap_eV": 4.75, "magnetic_order": "none"}, "measured": ["Measured at 293 K: a = 10.860 Å, b = 4.463 Å and c = 4.251 Å (Corker and Glazer, Acta Crystallographica B, 1996; COD 2101476). The relaxed volume is 6.2% larger. In the measured cell, the relaxed fractional coordinates put every atom within 0.04 Å of its measured place."], "notes_on_the_results": {"notes": ["Relaxed PbB₄O₇: space group Pmn2_1, 24 atoms in the primitive cell, 9.12 Å³ per atom, 5.50 g/cm³", "Neighbours: Pb has 14 O at 2.56 to 3.23 Å [1 more O at 3.32 Å]. B1 and B2 have 4 O at 1.43 to 1.60 Å. O1 has 2 B at 1.48 Å (132° apart) and 2 Pb at 2.62 and 3.07 Å. O2 has 2 B at 1.43 and 1.46 Å (125° apart) and 2 Pb at 2.72 and 2.97 Å. O3 has 2 B at 1.45 and 1.47 Å (132° apart) and 1 Pb at 2.56 Å. O4 has 3 B (1 at 1.56 and 2 at 1.60 Å). The shortest Pb–B distance is 3.24 Å.", "Formation energy: −2.396 eV per atom, from fcc Pb (space group Fm-3m), α-rhombohedral B (space group R-3m) and O₂ molecules.", "Magnetism: no moments survive from a start with parallel spins.", "Band gap (vdW-DF2): 4.19 eV, indirect, from the zone-boundary point k = (0, 0.5, 0) to Γ. The least direct gap is 4.75 eV, at a point near k = (0, 0.06, 0). Spin–orbit coupling, which is left out, may narrow this gap. In our tests on 186 insulators with lead, pooled over methods from PBE and r²SCAN to hybrids and G₀W₀, it took 0.3 eV off the gap in the median, and up to 1.4. Here k is in the reciprocal axes of the conventional cell."]}, "run_times": {"this_calculation": ["VASP, vdW-DF2 single point, 2 runs (24 atoms): 65 s (24 k-points, spin-polarised, light settings) and 96 s (100 k-points) on 32 vCPUs (AMD EPYC).", "The learned potential PET-OMat, finite-difference Hessian to precondition DFT's relaxation (24 atoms): 14 s on 4 vCPUs (Intel Xeon).", "VASP, vdW-DF2 relaxation (24 atoms, 24 k-points, 7 steps): 4.7 min on 32 vCPUs (Intel Xeon).", "VASP, vdW-DF2 single point with band energies (24 atoms, 48 k-points, bands at 105 k-points): 2.9 min on 32 vCPUs (AMD EPYC).", "Together these used 5.5 vCPU-hours."]}}